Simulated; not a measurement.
{"formula": "Ba(NH3)2(BH4)2", "space_group": "Pnc2", "property": "electronic permittivity and Born charges", "method": {"name": "HSE06 perturbation theory, with the ions held, on the structure from r²SCAN+rVV10", "program": "dft", "known_error": "In our tests of HSE06 on 19 crystals without moments, the electronic permittivity was typically 2% from the measured one, and at worst 35% too low, but no tested crystal was molecular or hydrogen-bonded."}, "notes": ["The indices and the reflectance, at normal incidence, hold well below the gap and above the vibrations, and the polarisability is by Clausius and Mossotti's relation. A single permittivity is a mean over directions, and the single index and the reflectance follow from the mean electronic permittivity. The principal indices are listed lowest first, and the birefringence is their spread.", "Tensors have x along a and y in the plane of a and b, and a Born tensor is that of the atom at its site's listed position, with a row for each direction of the field. An element's sites are numbered in the structure's order.", "The structure's stability wasn't tested in HSE06.", "The remaining notes are on the crystal's structure and ground state.", "The gap in r²SCAN+rVV10 is typically 20 to 30% too narrow, by our tests."], "structure": {"cell": {"a": 6.652, "b": 6.598, "c": 8.256}, "sites": [["Ba", "2a", 0, 0, 0.0142], ["B", "4c", 0.2265, 0.2538, 0.2597], ["N", "4c", 0.3136, 0.6999, 0.0123], ["H", "4c", 0.1187, 0.1458, 0.6699], ["H", "4c", 0.1164, 0.1536, 0.3486], ["H", "4c", 0.2667, 0.5661, 0.964], ["H", "4c", 0.333, 0.1393, 0.1818], ["H", "4c", 0.3293, 0.1305, 0.8404], ["H", "4c", 0.3646, 0.6649, 0.125], ["H", "4c", 0.4387, 0.7596, 0.449]], "relaxed_in": "r²SCAN+rVV10", "starting_structure": "a measured one from the Crystallography Open Database"}, "values": {"electronic_permittivity": 2.45, "refractive_index": 1.57, "principal_refractive_indices": [1.56, 1.569, 1.569], "birefringence": 0.01, "reflectance_below_the_gap": 0.049, "electronic_polarisability_Å3_per_formula_unit": 14.1, "electronic_permittivity_tensor": [[2.43, 0, 0], [0, 2.46, 0], [0, 0, 2.46]], "born_charges_e": [{"site": "Ba", "mean": 2.43, "tensor": [[2.27, 0.22, 0], [0.33, 2.53, 0], [0, 0, 2.48]]}, {"site": "B", "mean": 0.09, "tensor": [[0.08, 0.06, 0.01], [0.06, 0.07, -0.06], [-0.04, -0.07, 0.12]]}, {"site": "N", "mean": -0.8, "tensor": [[-0.91, 0.15, 0.01], [0.15, -0.87, -0.01], [0.02, -0.02, -0.63]]}, {"site": "H1", "mean": -0.33, "tensor": [[-0.31, -0.09, -0.16], [-0.07, -0.29, -0.05], [-0.15, -0.05, -0.39]]}, {"site": "H2", "mean": -0.35, "tensor": [[-0.32, -0.11, 0.14], [-0.1, -0.34, 0.06], [0.16, 0.08, -0.41]]}, {"site": "H3", "mean": 0.28, "tensor": [[0.28, 0.01, 0.04], [0.1, 0.28, 0.05], [0.08, 0.05, 0.29]]}, {"site": "H4", "mean": -0.3, "tensor": [[-0.25, 0.08, 0.06], [0.11, -0.31, -0.18], [0.1, -0.2, -0.33]]}, {"site": "H5", "mean": -0.33, "tensor": [[-0.32, 0.11, -0.1], [0.12, -0.32, 0.19], [-0.12, 0.19, -0.36]]}, {"site": "H6", "mean": 0.24, "tensor": [[0.28, 0.04, -0.03], [0.03, 0.25, 0.03], [-0.07, 0.08, 0.19]]}, {"site": "H7", "mean": 0.29, "tensor": [[0.33, -0.08, -0.06], [0.02, 0.27, 0.04], [-0.04, 0.09, 0.28]]}]}, "ground_state": {"method": "r²SCAN+rVV10", "program": "dft", "energy_above_hull_meV_per_atom": 2, "magnetic_order": "none"}, "notes_on_the_results": {"notes": ["Light that passes straight through the layers has indices of 1.569 and 1.569, which differ by 0.000.", "The remaining notes are on the crystal's structure and ground state.", "Its volume ends 9% smaller than in the measured structure from which it began. The calculation leaves out thermal and zero-point expansion."]}, "run_times": {"this_property": ["HSE06 single point (38 atoms, 8 k-points): 10 s on 16 vCPUs (AMD EPYC).", "HSE06 DFPT permittivity and Born charges with their ground state (38 atoms, 8 k-points, further k-points of its own for the field's response): 41 s on 16 vCPUs (AMD EPYC).", "Together these used 14 vCPU-minutes."]}}